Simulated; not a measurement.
{"formula": "VFeRuIr", "space_group": "Pmmm", "property": "Mössbauer parameters", "of": {"nucleus": "99Ru"}, "method": {"name": "r²SCAN", "program": "dft", "known_error": "In our tests its isomer shifts missed 11 measured ones by 0.06 mm/s on average, of a range of 1.9."}, "notes": ["The parameters are for atoms at rest. Velocities are for the γ ray of 89.4 keV. The coupling is eQVzz, for the excited level's tabulated quadrupole moment Q of +231 mb (Stone, IAEA, INDC(NDS)-0833, 2021).", "The hyperfine field rests on the calculated magnetic order, leaves out its orbital and dipolar parts, which can be as large, and isn't given as a value. In our tests on two oxides, with parallel spins, it was 0.9 and 2.9 times the measured one.", "The isomer shift is against Ru metal, from the density at the nucleus by a straight line that is fitted to the measured shifts of 11 sites. Four of those are complex ions, which we calculated in salts of our own choice. We haven't compared this nucleus's calculated couplings with measured ones.", "Spin–orbit coupling is left out, which can move the gradients at and beside Ir. In our tests it moved some heavy elements' by next to nothing, and Bi's in Bi₂Se₃ by over half.", "The gradients are those of the magnetic state, whose order, uneven filling of the orbitals or slight distortion can give a site a gradient or an asymmetry that the structure's symmetry forbids.", "Where the asymmetry is near 1, the signs and Vzz's axis say little.", "The remaining notes are on the crystal's structure and ground state.", "r²SCAN puts the magnetic metals Cr, Fe and Co too low in energy beside many of their compounds, so one that has been made can seem unstable, most of all where that element is among its competing phases.", "r²SCAN can give a metal moments that are too large, or that the real one lacks, and can choose the wrong order."], "structure": {"cell": {"a": 3.422, "b": 3.894, "c": 3.962}, "sites": [["V", "1a", 0, 0, 0], ["Fe", "1g", 0, 0.5, 0.5], ["Ru", "1f", 0.5, 0.5, 0], ["Ir", "1d", 0.5, 0, 0.5]], "relaxed_in": "r²SCAN", "starting_structure": "a calculated one from the Alexandria database"}, "values": {"sites": {"Ru": {"isomer_shift_mm_per_s": -0.03, "quadrupole_coupling_mm_per_s": 0.47, "Vzz_1e21_V_per_m2": 6.07, "asymmetry": 0.96, "Vzz_axis": "along a", "contact_hyperfine_field_T": null}}}, "ground_state": {"method": "r²SCAN", "program": "dft", "energy_above_hull_meV_per_atom": 67, "magnetic_order": "antiferromagnetic"}, "notes_on_the_results": {"notes": ["At Ru the calculation gives a contact hyperfine field of zero.", "By Löwdin's projections, Ru's d orbitals hold 7.41 electrons, and dxy + dx²−y² − (dxz + dyz)/2 − dz² is −0.05, with z along the axis of Vzz. These counts move charge from anions to cations, so they compare only between sites with like neighbours, and to about 0.03 electron. A positive imbalance makes Vzz more positive, but uneven p orbitals, which aren't counted, often outweigh it."]}, "run_times": {"this_property": ["r²SCAN single point with electric field gradients, 2 runs (8 atoms, spin-polarised): 45 s (1,728 k-points) and 79 s (3,840 k-points) on 16 vCPUs (AMD EPYC).", "r²SCAN single point (8 atoms, 900 k-points, spin-polarised): 32 s on 16 vCPUs (AMD EPYC).", "Together these used 42 vCPU-minutes."]}}